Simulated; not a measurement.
{"formula": "Ag9Si2O8(NO3)", "space_group": "P1", "property": "orbital make-up of the electronic states", "method": {"name": "r²SCAN, with Löwdin's projections of the states", "program": "our DFT code", "known_error": "In our tests on 61 crystals, our DFT code and VASP agreed within 0.05 eV on a centre and 1 point on a share nine times in ten, but another choice of orbitals often changes a share by 10 to 60% of itself, and typically moves a centre by 0.1 eV, or by 0.3 for an early metal's d and 0.7 for a metal's p."}, "notes": ["Our DFT code projects the states on free atoms' orbitals, made orthogonal by Löwdin's method, and our own script averages over energy, so counts and shares are approximate.", "A shell's centre is the mean energy of the middle 80% of its filled states, over all its element's atoms, and its marks are the means around their 10% and 90% points. Its count includes its share of the bonds, so a formally empty shell has one too.", "What a shell has below the lowest energy that is counted, as in the 2s bands of N, O and F, is left out, so its count can be short.", "Energies are from the valence-band top, and states are counted down to −12 eV. A shell may have gaps between its marks, so its centre is a mean and needn't be a level. Weight in a distant band can pull a mark far out, and the centre too.", "The shares of the highest filled and the lowest empty state are means over any states that are degenerate with them. Those within 0.3 eV can differ, since a flatter band nearby can outweigh that state.", "The remaining notes are on the crystal's structure and ground state.", "r²SCAN puts Cu's and Ag's filled d levels too high, so such a compound's gap is typically 0.8 to 1.5 eV too narrow, and can close."], "caution": "Some of these results are doubtful; see the notes after them.", "structure": {"cell": {"a": 5.811, "b": 6.733, "c": 8.61, "alpha": 104.43, "beta": 97.02, "gamma": 98.06}, "sites": [["Ag", "1a", 0, 0, 0], ["Ag", "1a", -0.0169, 0.4081, 0.9589], ["Ag", "1a", 0.1524, 0.7298, 0.6265], ["Ag", "1a", 0.252, 0.2239, 0.6318], ["Ag", "1a", 0.2696, 0.8986, 0.3513], ["Ag", "1a", 0.4895, 0.2116, 0.9783], ["Ag", "1a", 0.6951, 0.5005, 0.617], ["Ag", "1a", 0.7213, 0.1755, 0.3201], ["Ag", "1a", 0.8171, 0.6733, 0.3361], ["Si", "1a", 0.2498, 0.3836, 0.2987], ["Si", "1a", 0.7249, 0.0231, 0.6611], ["N", "1a", 0.4943, 0.7156, 0.9903], ["O", "1a", 0.0928, 0.528, 0.2179], ["O", "1a", 0.0981, 0.1461, 0.2607], ["O", "1a", 0.3696, 0.5942, 0.8638], ["O", "1a", 0.3178, 0.4844, 0.4958], ["O", "1a", 0.4805, 0.0311, 0.7378], ["O", "1a", 0.4091, 0.8575, 0.0767], ["O", "1a", 0.4948, 0.3786, 0.2224], ["O", "1a", 0.6576, 0.925, 0.4641], ["O", "1a", 0.7037, 0.6972, 1.0304], ["O", "1a", 0.8786, 0.8759, 0.7414], ["O", "1a", 0.8797, 0.2604, 0.7007]], "relaxed_in": "r²SCAN", "starting_structure": "a calculated one from the Materials Project"}, "values": {"filled_shells": {"Ag 4d": {"electrons_per_atom": 9.8, "centre_eV": -2.54, "lower_mark_eV": -4.3, "upper_mark_eV": -1.1}, "Si 3p": {"electrons_per_atom": 0.9, "centre_eV": -5.21, "lower_mark_eV": -6.1, "upper_mark_eV": -1.8}, "N 2p": {"electrons_per_atom": 1.8, "centre_eV": -9.28, "lower_mark_eV": -9.4, "upper_mark_eV": -7.9}, "O 2p": {"electrons_per_atom": 5.0, "centre_eV": -3.95, "lower_mark_eV": -7.4, "upper_mark_eV": -1.0}}, "shares_within_0.3_eV_of_the_valence_band_top_percent": {"Ag 4d": 51, "O 2p": 42, "the rest": 7}, "shares_within_0.3_eV_of_the_conduction_band_bottom_percent": {"Ag 4d": 22, "O 2p": 13, "the rest": 65}, "shares_of_the_highest_filled_state_percent": {"Ag 4d": 49, "O 2p": 45, "the rest": 6}, "shares_of_the_lowest_empty_state_percent": {"Ag 4d": 26, "O 2p": 10, "the rest": 64}}, "ground_state": {"method": "r²SCAN", "program": "our DFT code", "energy_above_hull_meV_per_atom": 8, "magnetic_order": "none"}, "notes_on_the_results": {"notes": ["The rest of the states lies in shells that aren't named, such as most elements' outer s, or in no orbital, as between the atoms. At the conduction-band bottom it is so large that the named shells are a poor description. Most metals' empty p shells aren't projected on, so their neighbours' counts and shares take in part of that weight.", "The remaining notes are on the crystal's structure and ground state.", "The crystal's relaxation moved far from the starting structure."]}, "run_times": {"this_property": ["Our DFT code, r²SCAN single point with density of states (23 atoms, 100 k-points, 630-point k-mesh for the density of states): 2.5 min on 16 vCPUs (AMD EPYC)."]}}